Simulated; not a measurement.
{"formula": "Cr2CoRu", "space_group": "Pmmm", "property": "magnetic ground state among collinear orders", "method": {"name": "r²SCAN", "program": "dft", "known_error": "On metals of V to Ni other than oxides and halides in our tests, it told rightly whether a magnet has a net moment or is an antiferromagnet in 82 of 96, made strong magnets' net moments 14% too large on average, and gave moments to 13 of 22 that have no magnetic order. Its competing phases and elements may have used any of our builds. Put on one zero, their energies agreed within 0.13 meV per atom in nine of ten, but about one magnetic run in fifty ended in another state."}, "notes": ["The moments are spins alone, and a site's is that within a sphere whose radius is about 0.4 of its atom's shortest bond.", "A label such as Cr1 counts that element's sites, in the structure's order.", "The polarisation is averaged over about 0.1 eV.", "Moments that are too large can reverse the polarisation's sign, as they do in iron.", "r²SCAN puts the magnetic metals Cr, Fe and Co too low in energy beside many of their compounds, so one that has been made can seem unstable, most of all where that element is among its competing phases.", "In our tests r²SCAN made most magnetic metals' net moments too large, a few by over half. A weak moment can be several times too large, and even a large one may not be real.", "r²SCAN's large moments on Cr made several metals' volumes over 5% too large in our tests."], "caution": "Some of these results are doubtful; see the notes after them.", "values": {"magnetic_order": "ferrimagnetic", "kind_of_order_is_decided_in_this_method": true, "net_moment_μB_per_formula_unit": 3.0, "magnetisation_T": 0.68, "site_moments_μB": {"Cr1": 2.71, "Cr2": -2.36, "Co": 1.87, "Ru": 0.77}, "spin_polarisation_at_fermi_level_percent": 3, "list_of_orders": [{"order": "the ground state's order (spins opposed in all of the Cr1–Cr2 pairs at 2.53 Å, none of the Co–Cr1 pairs at 2.57 Å and all of the Co–Cr2 pairs at 2.94 Å)", "energy_meV_per_magnetic_atom": 0}, {"order": "spins opposed in all of the Cr1–Cr2 pairs at 2.53 Å, all of the Co–Cr1 pairs at 2.57 Å and none of the Co–Cr2 pairs at 2.94 Å", "energy_meV_per_magnetic_atom": 98}, {"order": "spins opposed in all of the Cr1–Cr2 pairs at 2.53 Å, half of the Co–Cr1 pairs at 2.57 Å and half of the Co–Cr2 pairs at 2.94 Å", "energy_meV_per_magnetic_atom": 114}, {"order": "parallel spins (0.7 μB on only half of the Cr)", "energy_meV_per_magnetic_atom": 279}]}, "structure": {"cell": {"a": 2.965, "b": 4.102, "c": 4.209}, "sites": [["Cr", "1a", 0, 0, 0], ["Cr", "1f", 0.5, 0.5, 0], ["Co", "1d", 0.5, 0, 0.5], ["Ru", "1g", 0, 0.5, 0.5]], "relaxed_in": "r²SCAN", "starting_structure": "a calculated one from the Alexandria database"}, "ground_state": {"method": "r²SCAN", "program": "dft", "energy_above_hull_meV_per_atom": 159}, "notes_on_the_results": {"notes": ["By their coarse meshes of k-points, the list's energies can be several meV off.", "The crystal's relaxation moved far from the starting structure.", "The crystal's relaxation began in space group P4/mmm with 4 atoms in the primitive cell, and didn't keep that symmetry.", "Spins are opposed in all of the Cr1–Cr2 pairs at 2.53 Å and in none of the Co–Cr1 pairs at 2.57 Å.", "This is the lowest state found from 37 collinear starts. The list's distances and energies, per Cr or Co atom, are from rougher runs with fewer k-points, on one structure close to the final one. With the two compared states relaxed and with the full k-points, this state lies 71 meV per Cr or Co atom below parallel spins. In the list, the lowest state with parallel spins has a net 3.1 μB per formula unit, and the compared run has 5.1. The list leaves out further states, from +184 up.", "This order's structure is far from that of the state with which it's compared, and no relaxation from it ended with parallel spins, so their difference needn't be a coupling of the spins.", "The ground state leaves out spin–orbit coupling, which is strong on Ru, and can change or remove the moments, and with them the order and any gap."]}}